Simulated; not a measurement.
{"formula": "SrIn7Sn4", "space_group": "P-1", "property": "relaxed structure and formation energy", "method": {"name": "r²SCAN", "program": "dft", "known_error": "On alloys and other crystals with few anions or none in our tests, it missed measured formation enthalpies by 0.05 eV per atom and volumes by 1.5% on average. Its competing phases and elements may have used any of our builds. Put on one zero, their energies agreed within 0.13 meV per atom in nine of ten, but about one magnetic run in fifty ended in another state."}, "notes": ["The values with spin–orbit coupling rest on a further run, with no atom moved. All the others leave it out.", "The hull is built from a list of measured and predicted phases of these elements, in the same method. Most of those were relaxed by a learned potential and then loosely by DFT, which in a few left the potential's cell as it was.", "The states at the Fermi level are averaged over about 0.1 eV.", "A label such as In1 counts that element's sites, in the structure's order.", "The formation energy is relative to fcc Sr (ferromagnetic in r²SCAN, unlike the real metal; the moments lower that metal by about 8 meV per Sr atom), tetragonal In and grey Sn.", "Our list of phases has no other structure of this formula, so none was compared.", "r²SCAN puts grey tin, the reference for Sn, about 0.1 eV per atom too far below white tin, the metal (against the real difference in Mehl et al., arXiv:2010.07168). So a metal's formation energy can be about 0.1 eV too high for each Sn atom, as our fit to measured intermetallics also finds, with a wide scatter. That changes its energy above the hull only where elemental Sn is a competing phase."], "caution": "Some of these results are doubtful; see the notes after them.", "values": {"formation_energy_eV_per_atom": -0.109, "energy_above_hull_meV_per_atom": 64, "cohesive_energy_eV_per_atom": 2.74, "band_gap_eV": 0.0, "states_at_fermi_level_per_eV_per_atom": 0.36, "unenhanced_sommerfeld_coefficient_mJ_per_K2_per_mol_of_atoms": 0.86, "density_g_per_cm3": 6.66, "volume_Å3_per_atom": 28.4, "magnetic_order": "none", "formation_energy_with_spin_orbit_eV_per_atom": -0.11, "band_gap_with_spin_orbit_eV": 0.0, "states_at_fermi_level_with_spin_orbit_per_eV_per_atom": 0.37, "dimensions_of_bonding": 3, "is_polar": false, "nearest_neighbours_Å": {"In–Sn": 2.95, "In–In": 2.96, "Sr–Sn": 3.46}, "neighbours": {"Sr": "6 Sn (2 at 3.46, 2 at 3.59 and 2 at 4.05 Å) and 10 In at 3.57 to 4.10 Å", "In1": "4 In (2 at 3.08 and 2 at 3.09 Å), 2 Sn at 3.20 Å and 2 Sr at 3.71 Å", "In2": "3 Sn (1 at 2.95, 1 at 3.06 and 1 at 3.16 Å), 4 In at 2.96 to 3.42 Å and 2 Sr at 3.67 and 4.10 Å [1 more In at 3.95 Å]", "In3": "5 In at 3.09 to 3.54 Å, 3 Sn (1 at 3.15, 1 at 3.17 and 1 at 3.28 Å) and 1 Sr at 3.67 Å", "In4": "4 In at 2.96 to 3.54 Å, 4 Sn (3 at 2.99 to 3.13 and 1 at 3.66 Å) and 1 Sr at 3.57 Å", "Sn1": "6 In at 2.99 to 3.20 Å, 1 Sn at 3.26 Å and 1 Sr at 3.46 Å", "Sn2": "6 In at 2.95 to 3.74 Å, 2 Sn at 3.08 and 3.26 Å and 2 Sr at 3.59 and 4.05 Å"}, "lowest_mixture_of_other_formulas": [{"formula": "SrIn6", "space_group": "P4/nbm", "share_of_atoms": 0.583, "formation_energy_eV_per_atom": -0.297, "structure_is_from": "Alexandria"}, {"formula": "Sn", "share_of_atoms": 0.333}, {"formula": "In", "share_of_atoms": 0.083}], "energy_above_that_mixture_meV_per_atom": 64}, "structure": {"cell": {"a": 7.004, "b": 7.427, "c": 7.09, "alpha": 78.43, "beta": 73.27, "gamma": 77.33}, "sites": [["Sr", "1a", 0, 0, 0], ["In", "1c", 0, 0.5, 0], ["In", "2i", 0.1401, 0.154, 0.4608], ["In", "2i", 0.2561, 0.5778, 0.2547], ["In", "2i", 0.346, 0.2957, 0.6974], ["Sn", "2i", 0.2744, 0.7324, 0.6312], ["Sn", "2i", 0.4674, 0.1793, 0.0915]], "relaxed_in": "r²SCAN", "before_relaxation": {"source": "a calculated one from the Alexandria database", "space_group": "P-1", "cell": {"a": 6.756, "b": 7.232, "c": 7.563, "alpha": 78.4, "beta": 76.08, "gamma": 78.09}, "sites": [["Sr", "1a", 0, 0, 0], ["In", "1c", 0, 0.5, 0], ["In", "2i", 0.1641, 0.1331, 0.4028], ["In", "2i", 0.2174, 0.598, 0.3003], ["In", "2i", 0.3242, 0.3067, 0.6647], ["Sn", "2i", 0.3002, 0.7462, 0.6578], ["Sn", "2i", 0.4655, 0.2042, 0.0367]]}}, "notes_on_the_results": {"notes": ["DFT reaches this structure both by itself and after a learned potential has taken the relaxation's first steps. No distortion of lower symmetry was looked for, except any that an order of spins or orbitals brings, so the crystal may be unstable against one.", "The crystal's relaxation moved far from the starting structure.", "No moments survive from a start with parallel spins."]}, "run_times": {"relaxation_and_ground_state": ["The learned potential PET-MAD, first guess at the structure, which DFT may not use (12 atoms): 14 s on 4 vCPUs (AMD EPYC).", "r²SCAN single point (12 atoms, 36 k-points, spin-polarised): 28 s on 4 vCPUs (AMD EPYC).", "r²SCAN single point, 4 runs (12 atoms): from 7 s (36 k-points, spin-polarised) to 25 s (120 k-points, spin-polarised, light settings) on 16 vCPUs (AMD EPYC), summing to 63 s.", "r²SCAN relaxation, 5 runs (12 atoms): from 9 s (48 k-points, 5 steps) to 61 s (288 k-points, 7 steps) on 16 vCPUs (AMD EPYC), summing to 3.0 min.", "r²SCAN single point with band energies (12 atoms, 144 k-points, bands at 384 k-points): 30 s on 16 vCPUs (AMD EPYC).", "r²SCAN single point with density of states (12 atoms, 60 k-points, 480-point k-mesh for the density of states): 16 s on 16 vCPUs (AMD EPYC).", "r²SCAN+SOC single point with density of states (12 atoms, 60 k-points, 480-point k-mesh for the density of states): 90 s on 16 vCPUs (AMD EPYC).", "Together these used 1.7 vCPU-hours."]}}